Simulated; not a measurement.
{"formula": "CeYH2I4", "space_group": "P-6m2", "property": "effective masses", "method": {"name": "r²SCAN+rVV10 without spin–orbit coupling or phonons, as the bare bands' conductivity masses, averaged over each edge's carriers at 300 K", "program": "The DFT code and BoltzTraP2 26.3.1"}, "notes": ["A carrier's mass is the harmonic mean over directions.", "The distance to the next band is the least at one k-point, among the states within 0.1 eV of the edge.", "The masses are averaged over magnetic domains.", "A density-of-states mass is that of one band with both spins which would hold as many carriers.", "Spin–orbit coupling on its heavy atoms can change the masses markedly.", "The moments are held in their order, which a real crystal may have lost at 300 K. Another order, even of nearly the same energy, can halve or double a heavy mass.", "Values are capped at 50 mₑ. A heavier mass is only rough, and the interpolation's noise can make it far too light.", "The calculated cell is nearly 4 copies of a smaller one. That folds the bands, so the next band can be the same one, brought from another wavevector.", "The remaining notes are on the crystal's structure and ground state.", "r²SCAN leaves the 4f electron of trivalent Ce at the Fermi level, which can make an insulator a metal. A partly filled 4f shell has several states in r²SCAN, and a calculation can end in one that is up to 0.1 eV per atom above the lowest.", "r²SCAN+rVV10 can choose the wrong magnetic order, or give one to a crystal that really has none."], "caution": "Some of these results are doubtful; see the notes after them.", "structure": {"cell": {"a": 4.072, "c": 15.486}, "sites": [["Ce", "1a", 0, 0, 0], ["Y", "1b", 0, 0, 0.5], ["H", "1c", "1/3", "2/3", 0], ["H", "1f", "2/3", "1/3", 0.5], ["I", "2h", "1/3", "2/3", 0.3654], ["I", "2i", "2/3", "1/3", 0.1419]], "relaxed_in": "r²SCAN+rVV10", "starting_structure": "a calculated one from the Open Quantum Materials Database"}, "values": {"electron_mass_mₑ": "over 50", "electron_masses_by_direction_mₑ": {"in the ab plane": "over 50", "along c": "over 50"}, "electron_density_of_states_mass_mₑ": 19, "effective_density_of_conduction_states_at_300_K_per_cm3": 2.1e+21, "distance_to_the_next_conduction_band_of_its_spin_eV": 0.0, "distance_to_the_conduction_bottom_of_the_other_spin_eV": 0.67, "hole_mass_mₑ": 35, "hole_masses_by_direction_mₑ": {"in the ab plane": 24, "along c": "over 50"}, "hole_density_of_states_mass_mₑ": 9.1, "effective_density_of_valence_states_at_300_K_per_cm3": 6.9e+20, "distance_to_the_next_valence_band_of_its_spin_eV": 0.0, "distance_to_the_valence_top_of_the_other_spin_eV": 1.35}, "ground_state": {"method": "r²SCAN+rVV10", "program": "dft", "energy_above_hull_meV_per_atom": 7, "magnetic_order": "ferromagnetic", "kind_of_order_is_decided_in_this_method": false}, "notes_on_the_results": {"notes": ["Electrons: 60 mₑ in the ab plane and 2500 along c, with a harmonic mean of 89. Their density-of-states mass, that of one band with both spins which would hold as many carriers as all their valleys do, is 19.2 mₑ. At the edge's own wavevector, the next band of its spin lies 0.01 eV higher. Among the states within 0.1 eV of the edge, that vertical distance falls to zero. The other spin's edge lies about 0.67 eV higher.", "Holes: 23.6 mₑ in the ab plane and over 3300 along c, with a harmonic mean of 35.3. Their density-of-states mass, that of one band with both spins which would hold as many carriers as all their valleys do, is 9.07 mₑ. At the edge's own wavevector, the next band of its spin lies 0.07 eV lower. Among the states within 0.1 eV of the edge, that vertical distance falls to zero. The other spin's edge lies about 1.35 eV lower.", "The gap of these bands, 0.81 eV, is well under HSE06's, 3.52, so their edges may be other states than the real ones, or have other shapes.", "The conduction band may be cerium's 4f, which r²SCAN misplaces.", "A check of the slopes at some points suggests that the interpolation makes the electrons about 10% too heavy.", "A check of the slopes at some points suggests that the interpolation makes the holes about 9% too light.", "The remaining notes are on the crystal's structure and ground state.", "The magnetic order is undecided, since an order that lay near or below parallel spins in rougher runs has no final run on this structure.", "Beside the open 4f shell of trivalent Ce, the gap in r²SCAN+rVV10 usually opens at the 4f levels, and one of this size was typically a third of HSE06's in our tests."], "on_the_method": {"known_error": "We have no test on magnets or on bands as narrow as its electrons' and holes', whose masses depend strongly on the functional, and whose real carriers often hop as small polarons."}}, "run_times": {"this_property": ["r²SCAN+rVV10 single point with band energies, 5 runs (32 atoms, 48 k-points, spin-polarised): from 10 min (bands at 1 k-point) to 49 min (bands at 320 k-points) on 16 vCPUs (Intel Xeon), summing to 2.7 h.", "BoltzTraP2, band interpolation and Boltzmann transport (32 atoms, 16 bands, 94 irreducible k-points): 4 s on 4 vCPUs (AMD EPYC).", "Together these used 44 vCPU-hours."]}}